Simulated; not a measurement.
{"formula": "C21H14BrFO2S", "space_group": "P-1", "property": "band gap", "method": {"name": "HSE06, without phonons or spin–orbit coupling, but for the values that name the coupling", "program": "dft", "known_error": ""}, "notes": ["Coordinates of k are in the reciprocal axes of the conventional cell."], "values": {"band_gap_eV": 3.3, "gap_type": "direct", "valence_top_at": "zone-boundary point k = (0, 0.5, 0)", "conduction_bottom_at": "zone-boundary point k = (0, 0.5, 0)", "least_direct_gap_eV": 3.3, "band_gap_with_spin_orbit_eV": 3.3}, "structure": {"cell": {"a": 7.803, "b": 10.533, "c": 11.032, "alpha": 73, "beta": 73.41, "gamma": 80.63}, "sites": [["C", "2i", 0.0354, 0.0802, 0.1097], ["C", "2i", 0.067, 0.943, 0.3611], ["C", "2i", 0.0883, 0.6542, 0.7261], ["C", "2i", 0.086, 0.5674, 0.6538], ["C", "2i", 0.0957, 0.0459, 0.6711], ["C", "2i", 0.1114, 0.9786, 0.797], ["C", "2i", 0.1508, 0.6045, 0.8377], ["C", "2i", 0.142, 0.4331, 0.6897], ["C", "2i", 0.1959, 0.0709, 0.1442], ["C", "2i", 0.2141, 0.001, 0.2683], ["C", "2i", 0.2018, 0.3841, 0.803], ["C", "2i", 0.2084, 0.469, 0.8783], ["C", "2i", 0.2728, 0.4235, 0.996], ["C", "2i", 0.2871, 0.6789, 0.2333], ["C", "2i", 0.3255, 0.4642, 0.1667], ["C", "2i", 0.3396, 0.3039, 0.0658], ["C", "2i", 0.3364, 0.5325, 0.2536], ["C", "2i", 0.3745, 0.3282, 0.1781], ["C", "2i", 0.3982, 0.4545, 0.3612], ["C", "2i", 0.4399, 0.252, 0.2852], ["C", "2i", 0.4473, 0.3188, 0.3745], ["H", "2i", 0.0244, 0.132, 0.0111], ["H", "2i", 0.0427, 0.7585, 0.6951], ["H", "2i", 0.08, 0.8883, 0.4583], ["H", "2i", 0.1561, 0.6717, 0.8939], ["H", "2i", 0.1377, 0.3687, 0.6302], ["H", "2i", 0.1782, 0.6993, 0.3145], ["H", "2i", 0.2102, 0.0911, 0.5982], ["H", "2i", 0.2367, 0.9713, 0.8239], ["H", "2i", 0.2454, 0.2791, 0.8313], ["H", "2i", 0.2463, 0.7235, 0.1424], ["H", "2i", 0.3431, 0.9914, 0.29], ["H", "2i", 0.4009, 0.7291, 0.2302], ["H", "2i", 0.4091, 0.501, 0.4339], ["H", "2i", 0.4858, 0.1478, 0.2968], ["O", "2i", 0.2645, 0.5211, 0.0572], ["O", "2i", 0.4513, 0.9146, 0.9293], ["S", "2i", 0.3848, 0.1495, 0.0248], ["Br", "2i", 0.4651, 0.7795, 0.477], ["F", "2i", 0.0265, 0.6158, 0.5444]], "relaxed_in": "r²SCAN+rVV10", "starting_structure": "a measured one from the Crystallography Open Database"}, "ground_state": {"method": "r²SCAN+rVV10", "program": "dft", "energy_above_hull_meV_per_atom": 246, "band_gap_eV": 2.66, "magnetic_order": "none"}, "notes_on_the_results": {"notes": ["The valence bands are as high at Γ, to within 0.01 eV.", "Spin–orbit coupling doesn't change the gap in r²SCAN on this structure, and so is taken not to change HSE06's."]}, "run_times": {"this_property": ["HSE06 single point with band energies (80 atoms, 12 k-points, bands at 6 k-points): 45 s on 32 vCPUs (AMD EPYC).", "r²SCAN single point, 2 runs (80 atoms): 9 s (12 k-points) and 22 s (60 k-points) on 16 vCPUs (AMD EPYC).", "r²SCAN single point with band energies, 2 runs (80 atoms, 12 k-points): 19 s (bands at 46 k-points) and 29 s (bands at 83 k-points) on 16 vCPUs (AMD EPYC).", "r²SCAN+SOC single point with band energies (80 atoms, 12 k-points, with a search for the band edges over many further k-points): 41 s on 16 vCPUs (AMD EPYC).", "Together these used 56 vCPU-minutes.", "Of these, the runs added for a study of the band edges with spin–orbit coupling (methods run: r²SCAN, r²SCAN+SOC) used 32 vCPU-minutes.", "A calculation may also rest on runs that weren't added for it."]}}